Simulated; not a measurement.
{"formula": "YSc2Cu2Ga2", "space_group": "R-3m", "property": "plasma frequency and Fermi velocity", "method": {"name": "r²SCAN", "program": "The DFT code and BoltzTraP2 26.3.1", "known_error": "In our tests on 28 metals, its plasma frequencies missed the measured ones by 13% in the median and were mostly too high, most of all in the magnets Fe and FeSn, at 1.7 and 2.6 times the measured."}, "notes": ["BoltzTraP2 interpolated the bands from 169 irreducible k-points. The sums over the Fermi surface are at 300 K, without spin–orbit coupling. The plasma frequency is Drude's, unscreened. All electrons are taken to have one mean free path λ, which isn't calculated. Correlations that make electrons heavier are left out."], "structure": {"cell": {"a": 4.276, "c": 25.361}, "sites": [["Y", "3a", 0, 0, 0], ["Sc", "6c", 0, 0, 0.1286], ["Cu", "6c", 0, 0, 0.4113], ["Ga", "6c", 0, 0, 0.2542]], "relaxed_in": "r²SCAN", "starting_structure": "a calculated one from the Alexandria database"}, "values": {"plasma_frequency_eV": 2.18, "rms_fermi_velocity_1e5_m_per_s": 3.36, "resistivity_times_mean_free_path_1e-16_ohm_m2": 36.6, "lowest_plasma_frequency_eV": 1.84, "highest_plasma_frequency_eV": 2.34, "resistivity_times_mean_free_path_along_best_axis_1e-16_ohm_m2": 31.8, "resistivity_times_mean_free_path_along_worst_axis_1e-16_ohm_m2": 52.6}, "ground_state": {"method": "r²SCAN", "program": "dft", "energy_above_hull_meV_per_atom": 71, "magnetic_order": "none"}, "notes_on_the_results": {"notes": ["The plasma frequency is 2.34 eV in the ab plane and 1.84 along c, with a root mean square of 2.18. On their own k-mesh, these sums have 0.31 states per eV and atom at the Fermi level.", "The resistivity times λ is 31.8 × 10⁻¹⁶ Ω m² in the ab plane and 52.6 along c, with a harmonic mean of 36.6."]}, "run_times": {"this_property": ["r²SCAN single point with band energies, 2 runs (7 atoms, 392 k-points): 13 s (bands at 66 k-points) and 18 s (bands at 169 k-points) on 4 vCPUs (AMD EPYC).", "r²SCAN single point with band energies (7 atoms, 392 k-points, bands at 320 k-points): 12 s on 16 vCPUs (Intel Xeon).", "BoltzTraP2, band interpolation and Boltzmann transport, 2 runs (7 atoms, 6 bands): 4 s (66 irreducible k-points) and 4 s (169 irreducible k-points) on 4 vCPUs (AMD EPYC).", "Together these used 5.8 vCPU-minutes."]}}